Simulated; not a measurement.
{"formula": "LaCo3Ge2", "space_group": "P6_3/mmc", "property": "relaxed structure and formation energy", "method": {"name": "r²SCAN", "program": "dft", "known_error": "On magnetic metals in our tests, it missed measured formation enthalpies by 0.08 eV per atom and volumes by 2% on average. Its competing phases and elements may have used any of our builds. Put on one zero, their energies agreed within 0.13 meV per atom in nine of ten, but about one magnetic run in fifty ended in another state."}, "notes": ["A learned potential took the relaxation's first steps, and DFT finished it. No distortion of lower symmetry was looked for, except any that an order of spins or orbitals brings, so the crystal may be unstable against one.", "The hull is built from a list of measured and predicted phases of these elements, in the same method. Most of those were relaxed by a learned potential and then loosely by DFT, which in a few left the potential's cell as it was.", "In our tests the cohesive energies of 22 transition metals missed by 0.4 eV per atom on average, and a compound carries its elements' errors in proportion.", "The states at the Fermi level are averaged over about 0.1 eV.", "A label such as Co1 counts that element's sites, in the structure's order.", "The formation energy is relative to double hcp La, ferromagnetic fcc Co (lower in r²SCAN than its usual form) and diamond Ge.", "r²SCAN puts the magnetic metals Cr, Fe and Co too low in energy beside many of their compounds, so one that has been made can seem unstable, most of all where that element is among its competing phases. In our tests, the formation energies of CoSb, Co₂P, Zr₂Co, HfCo₂, FeGe, FeSi and Cr₃Si lay about 0.1 to 0.2 eV per atom above measured ones, but those of Pt's alloys with Cr or Fe (CrPt₃, FePt, FePt₃ and Fe₃Pt) lay about as far below.", "r²SCAN can give a metal moments that are too large, or that the real one lacks, and can choose the wrong order."], "caution": "Some of these results are doubtful; see the notes after them.", "values": {"formation_energy_eV_per_atom": -0.382, "energy_above_hull_meV_per_atom": 65, "cohesive_energy_eV_per_atom": 4.69, "band_gap_eV": 0.0, "states_at_fermi_level_per_eV_per_atom": 0.91, "unenhanced_sommerfeld_coefficient_mJ_per_K2_per_mol_of_atoms": 2.15, "density_g_per_cm3": 7.68, "volume_Å3_per_atom": 16.61, "magnetic_order": "antiferromagnetic", "kind_of_order_is_decided_in_this_method": false, "net_moment_μB_per_formula_unit": 0.0, "dimensions_of_bonding": 3, "is_polar": false, "nearest_neighbours_Å": {"Co–Ge": 2.37, "Co–Co": 2.48, "La–Ge": 3.08}, "neighbours": {"La": "6 Ge at 3.08 Å, 8 Co (2 at 3.53 and 6 at 3.55 Å) and 6 La at 4.04 Å", "Co1": "6 Co at 2.48 Å and 6 Ge at 2.78 Å", "Co2": "4 Ge (1 at 2.37 and 3 at 2.42 Å), 3 Co at 2.48 Å and 3 La at 3.55 Å [3 more Co at 2.89 Å]", "Ge": "7 Co (1 at 2.37, 3 at 2.42 and 3 at 2.78 Å) and 3 La at 3.08 Å"}, "shortest_distances_of_other_pairs_Å": {"Ge–Ge": 3.82}, "lowest_mixture_of_other_formulas": [{"formula": "LaCo2Ge2", "space_group": "I4/mmm", "share_of_atoms": 0.833, "formation_energy_eV_per_atom": -0.537, "structure_is_from": "the Materials Project"}, {"formula": "Co", "share_of_atoms": 0.167}], "energy_above_that_mixture_meV_per_atom": 65}, "structure": {"cell": {"a": 4.039, "c": 14.107}, "sites": [["La", "2b", 0, 0, 0.25], ["Co", "2a", 0, 0, 0], ["Co", "4f", "1/3", "2/3", 0.0603], ["Ge", "4f", "1/3", "2/3", 0.6074]], "relaxed_in": "r²SCAN", "before_relaxation": {"source": "a calculated one from the Alexandria database", "space_group": "P6_3/mmc", "cell": {"a": 4.051, "c": 13.885}, "sites": [["La", "2b", 0, 0, 0.25], ["Co", "2a", 0, 0, 0], ["Co", "4f", "1/3", "2/3", 0.0638], ["Ge", "4f", "1/3", "2/3", 0.6058]]}}, "notes_on_the_results": {"notes": ["Another structure of this formula, one built by analogy with a form of LaIr₃Ge₂, in space group P6/mmm, lies 86 meV per atom above the crystal.", "The magnetic order is undecided, since the lowest states are too close to rank with confidence."]}, "run_times": {"relaxation_and_ground_state": ["The learned potential PET-OMat, first guess at the structure, which DFT may not use (12 atoms): 7 s on 4 vCPUs (AMD EPYC).", "r²SCAN single point, 7 runs (12 atoms): from 10 s (300 k-points, light settings) to 65 s (300 k-points, spin-polarised, light settings) on 4 vCPUs (Intel Xeon), summing to 3.7 min.", "r²SCAN single point, 19 runs (spin-polarised): from 10 s (12 atoms, 300 k-points, light settings) to 1.8 min (24 atoms, 150 k-points, light settings) on 16 vCPUs, summing to 11 min.", "r²SCAN relaxation, 3 runs (spin-polarised): from 13 s (12 atoms, 243 k-points, 5 steps) to 54 s (24 atoms, 96 k-points, 6 steps) on 16 vCPUs (Intel Xeon), summing to 1.7 min.", "r²SCAN single point (12 atoms, 300 k-points, spin-polarised, light settings): 3.6 min on 16 vCPUs (Intel Xeon).", "r²SCAN single point with band energies (12 atoms, 576 k-points, bands at 155 k-points, spin-polarised): 39 s on 16 vCPUs (Intel Xeon).", "Together these used 4.9 vCPU-hours."]}}